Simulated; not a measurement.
{"formula": "Sn3S2I2", "space_group": "C2/m", "property": "refractive index and optical absorption", "method": {"name": "r²SCAN+rVV10 by independent particles, moved to HSE06's gap, without excitons, local fields, phonons or spin–orbit coupling", "program": "dft", "known_error": "In our tests on 54 crystals with direct gaps over 1.2 eV, it missed the refractive index measured below the gap by 3% on average, while Abbe numbers were about a quarter too high, and absorption near the edge was often only half the measured."}, "notes": ["If p, d or f levels of I form a band edge, spin–orbit coupling mixes them, which can shrink the spread between polarisations.", "The onsets share the error of HSE06's gap. In our tests on 150 semiconductors to which it gave 1 to 4 eV, HSE06 missed the measured gap by 0.3 eV on average, and was up to about 1 eV too narrow in ionic ones.", "Coordinates of k are in the reciprocal axes of the conventional cell."], "caution": "Some of these results are doubtful; see the notes after them.", "values": {"refractive_index_at_long_wavelengths": 3.05, "electronic_permittivity": 9.33, "refractive_index_at_589_nm": 3.76, "refractive_index_at_589_nm_by_polarisation": {"at 7° from c": 3.5, "along b": 3.8, "nearly perpendicular to the bc plane": 3.95}, "birefringence_at_long_wavelengths": 0.067, "birefringence_at_589_nm": 0.456, "abbe_number": null, "onset_of_direct_absorption_at_1_per_μm_eV": 1.57, "onset_above_band_gap_eV": 0.18, "onset_of_direct_absorption_at_10_per_μm_eV": 2.29, "direct_absorption_at_589_nm_per_μm": 3.7, "efficiency_of_an_ideal_solar_cell_0.5_μm_thick_by_direct_absorption_percent": 25.7}, "structure": {"cell": {"a": 16.664, "b": 4.186, "c": 6.667, "beta": 108.44}, "sites": [["Sn", "2a", 0, 0, 0], ["Sn", "4i", 0.2516, 0, 0.7519], ["S", "4i", 0.164, 0, 0.3377], ["I", "4i", 0.4194, 0, 0.227]], "relaxed_in": "r²SCAN+rVV10", "starting_structure": "a calculated one from the Alexandria database"}, "ground_state": {"method": "r²SCAN+rVV10", "program": "dft", "energy_above_hull_meV_per_atom": 62, "magnetic_order": "none"}, "notes_on_the_results": {"notes": ["Every transition is moved up by 0.30 eV, which makes the least direct gap 1.50 eV, as in HSE06. The band gap in HSE06 is 1.39 eV, and without phonons nothing is absorbed between the two.", "The transition across r²SCAN+rVV10's least direct gap, at a point near k = (0.61, 0, 0.11), is allowed: its Kane energy 2|p|²/m is 1.36 eV, as a mean over polarisations.", "Some polarisation reaches 1 per μm at 1.51 eV, and at 2.12 eV all of them do, a spread of 0.61 eV. The first polarisation lies at 9° from c and the last along b, 90° apart.", "Up to 9 eV, the mean ε₂, smoothed by 0.1 eV, has a peak of 14 at 4.3 eV.", "Light of 589 nm lies above the direct gap, so the index there is the real part of a complex one, which we haven't tested and which can change fast with the wavelength. The mean index rises by 0.4934 from 656 to 486 nm, for an Abbe number of 5.6, which doesn't count, since the crystal absorbs at or near those wavelengths.", "Sunlight (AM1.5G) offers 33.3 mA/cm² above the band gap of 1.39 eV, of which a film 500 nm thick on a mirror, with no reflection at its front, absorbs 25.7 by direct transitions. With only the radiative loss of a perfect absorber with that gap, a film's efficiency would be 25.7%.", "Spin–orbit coupling, which is left out, narrows the least direct gap by 0.07 eV, and may move the onsets by as much.", "The remaining notes are on the crystal's structure and ground state.", "At its size, the gap in r²SCAN+rVV10 is typically 20 to 40% too narrow, by our tests, and can be under half the real one."]}, "run_times": {"this_property": ["HSE06 single point with band energies (7 atoms, 80 k-points, bands at 4 k-points): 33 s on 16 vCPUs (Intel Xeon).", "r²SCAN+rVV10 single point with independent-particle optics (7 atoms, 100 k-points, 83 bands, k·p interpolation between the k-points): 31 s on 4 vCPUs (Intel Xeon).", "r²SCAN+rVV10 single point with independent-particle optics (7 atoms, 100 k-points, 1 k-point for the optics, 12 empty bands): 20 s on 4 vCPUs (Intel Xeon).", "Together these used 12 vCPU-minutes."]}}